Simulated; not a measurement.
{"formula": "Mn2Ga2S5", "space_group": "P-3m1", "property": "surface energy and band edges", "of": {"face": "(0 0 0 1)", "termination": "S, with Ga at 1.00 Å beneath it as cut"}, "method": {"name": "r²SCAN+rVV10 on a slab, with HSE06 for the band edges that are marked so", "program": "dft", "known_error": "Magnets with a gap are untested, and on ten faces of other crystals ionisation energies were on average 0.8 eV too low in r²SCAN and 0.4 eV off in HSE06, and up to 1.7 and 1.1 too low."}, "notes": ["The slab was started in the crystal's magnetic order, and no other was tried at the face.", "Layers, chains or molecules can stay where the learned potential left them, with forces under the limit, so the outer atoms' moves are unsure.", "The moments are sizes, for each element's outermost atoms, however deep those lie. Each is within a sphere whose radius is about 0.4 of its atom's shortest bond, so a change in that bond at the face changes the value by that alone.", "The cut breaks no bond between nearest neighbours.", "The slab's atoms weren't shaken in DFT, so any distortion that orders the orbitals at the face may have been missed. In our tests with a U on six faces whose ions have a choice of orbitals, shaking lowered two surface energies, by 12 and 23%.", "The slab is bare and stoichiometric. A learned potential (PET-OMat) chose its cut and starting positions, from which r²SCAN+rVV10 relaxed it, with its middle held. A reconstruction may have been missed.", "The remaining notes are on the crystal's structure and ground state.", "Without a U, the gap in r²SCAN+rVV10 of a compound with moments on an open d shell can be several times too narrow.", "r²SCAN+rVV10 can choose the wrong magnetic order, or give one to a crystal that really has none."], "caution": "The crystal's structure or ground state is in some doubt; see the notes after the results.", "values": {"surface_energy_J_per_m2": 0.14, "cleavage_energy_meV_per_A2": 16.9, "ionisation_energy_eV": 4.68, "electron_affinity_eV": 3.89, "ionisation_energy_hse06_eV": 5.16, "electron_affinity_hse06_eV": 3.62, "gap_at_face_eV": 0.79, "tensile_surface_stress_averaged_over_directions_N_per_m": 0.1, "outer_atoms_move_out_from_slab_middle_A": {"S": 0.01}, "moment_within_spheres_of_topmost_atoms_μB": {"Mn": 4.26}, "their_moment_within_spheres_in_the_crystal_μB": {"Mn": 4.26}}, "structure": {"cell": {"a": 3.671, "c": 15.217}, "sites": [["Mn", "2d", "1/3", "2/3", 0.0985], ["Ga", "2d", "1/3", "2/3", 0.6698], ["S", "1a", 0, 0, 0], ["S", "2d", "1/3", "2/3", 0.3958], ["S", "2d", "1/3", "2/3", 0.8136]], "relaxed_in": "r²SCAN+rVV10", "starting_structure": "a calculated one from the Materials Project", "slab": {"atoms": 36, "thickness_A": 30.4, "surface_cell": {"a": 3.67, "b": 6.35, "gamma": 90.0}}}, "ground_state": {"method": "r²SCAN+rVV10", "program": "dft", "energy_above_hull_meV_per_atom": 14, "magnetic_order": "antiferromagnetic"}, "notes_on_the_results": {"notes": ["The remaining notes are on the crystal's structure and ground state.", "In its magnetic order, a distortion shifts atoms by up to 0.03 Å, which is averaged out in the structure that is given."]}, "run_times": {"this_property": ["The learned potential PET-OMat, first guess at the structure, which DFT may not use (18 atoms): 8 s on 4 vCPUs (Intel Xeon).", "The learned potential PET-OMat, screening and relaxations of candidate slabs, 2 runs: 2.8 min (at most 96 atoms, 11 faces) and 3.3 min (at most 200 atoms, 3 faces) on 16 vCPUs (Intel Xeon).", "r²SCAN+rVV10 relaxation in a fixed cell, 2 runs (24 k-points, spin-polarised, cell with vacuum): 14 s (18 atoms, 3 steps) and 24 s (36 atoms, 2 steps) on 16 vCPUs (AMD EPYC).", "r²SCAN+rVV10 single point, 4 runs (spin-polarised): from 8 s (18 atoms, 15 k-points, cell with vacuum) to 23 s (36 atoms, 40 k-points, cell with vacuum) on 16 vCPUs (AMD EPYC), summing to 61 s.", "r²SCAN+rVV10 single point with band energies, 3 runs (spin-polarised): from 8 s (18 atoms, 36 k-points, bands at 1 k-point) to 52 s (36 atoms, 40 k-points, bands at 26 k-points, cell with vacuum) on 16 vCPUs (AMD EPYC), summing to 70 s.", "HSE06 single point with band energies (18 atoms, 36 k-points, bands at 1 k-point, spin-polarised): 69 s on 16 vCPUs (AMD EPYC).", "HSE06 single point (18 atoms, 15 k-points, spin-polarised, cell with vacuum): 11 min on 16 vCPUs (AMD EPYC).", "Together these used 5.7 vCPU-hours."]}}